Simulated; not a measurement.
{"formula": "Pu3Al", "space_group": "Pm-3m", "property": "relaxed structure and formation energy", "method": {"name": "r²SCAN", "program": "dft", "known_error": "On compounds of Pa to Cm in our tests, with or without rVV10, it missed over 50 measured formation enthalpies by 0.07 to 0.08 eV per atom and 147 volumes by 2.2% on average."}, "notes": ["A learned potential took the relaxation's first steps, and DFT finished it. No distortion of lower symmetry was looked for, except any that an order of spins or orbitals brings, so the crystal may be unstable against one.", "The values with spin–orbit coupling rest on a further run, with no atom moved and the spins started along c. All the others leave it out. With Pa to Cm we haven't tested the coupling's effect on the formation energy against measurement, and it can differ much between functionals and between programs.", "The hull is built from a list of measured and predicted phases of these elements, in the same method. Most of those were relaxed by a learned potential and then loosely by DFT, which in a few left the potential's cell as it was.", "In our tests the cohesive energies of Th to Cm missed by up to 1 eV per atom.", "The density takes Pu's mass number as 244.", "The states at the Fermi level are averaged over about 0.1 eV.", "The formation energy is relative to distorted δ-Pu (not its usual form, antiferromagnetic in r²SCAN, unlike the real metal) and fcc Al.", "A partly filled 5f shell has several states in r²SCAN, and a calculation can end in one that is up to 0.1 eV per atom above the lowest, with another gap and another ranking of the magnetic orders. In our tests, r²SCAN's volumes for metals with moments on plutonium ran from 6% too small to 10% too large.", "The moments on plutonium are the spins alone, without the orbital moment, which opposes the spin and is usually as large or larger. The real moments on plutonium, and their order, may be quite different, and in many such metals they vanish. With five 5f electrons plutonium's real moment is about 1 μB at most, and with six it is zero, so a larger spin here doesn't mean a larger real moment.", "Plutonium has no stable isotope, so this crystal is radioactive.", "DFT can miss strong correlation in the 5f bands of plutonium, so the real states at the Fermi level may be quite different.", "r²SCAN can give a metal moments that are too large, or that the real one lacks, and can choose the wrong order."], "caution": "Some of these results are doubtful; see the notes after them.", "structure": {"cell": {"a": 4.645}, "sites": [["Pu", "3c", 0, 0.5, 0.5], ["Al", "1a", 0, 0, 0]], "relaxed_in": "r²SCAN", "before_relaxation": {"source": "a calculated one from the Open Quantum Materials Database", "left_out_as_compressed": true, "compared_with": "the relaxed cell, which is over 3% larger"}}, "values": {"formation_energy_eV_per_atom": -0.32, "energy_above_hull_meV_per_atom": 0, "cohesive_energy_eV_per_atom": 3.65, "band_gap_eV": 0.0, "states_at_fermi_level_per_eV_per_atom": 0.66, "unenhanced_sommerfeld_coefficient_mJ_per_K2_per_mol_of_atoms": 1.55, "density_g_per_cm3": 12.58, "volume_Å3_per_atom": 25.05, "magnetic_order": "ferromagnetic", "kind_of_order_is_decided_in_this_method": true, "net_moment_μB_per_formula_unit": 17.55, "formation_energy_with_spin_orbit_eV_per_atom": -0.273, "band_gap_with_spin_orbit_eV": 0.0, "states_at_fermi_level_with_spin_orbit_per_eV_per_atom": 1.03, "dimensions_of_bonding": 3, "is_polar": false, "nearest_neighbours_Å": {"Pu–Al": 3.28, "Pu–Pu": 3.28}, "neighbours": {"Pu": "8 Pu at 3.28 Å and 4 Al at 3.28 Å [cuboctahedron]", "Al": "12 Pu at 3.28 Å [cuboctahedron]"}, "lowest_mixture_of_other_formulas": [{"formula": "Pu", "space_group": "C2/m", "share_of_atoms": 0.625, "formation_energy_eV_per_atom": -0.025, "lies_below_the_elements_reference": true, "structure_is_from": "the Materials Project"}, {"formula": "PuAl2", "space_group": "Fd-3m", "share_of_atoms": 0.375, "formation_energy_eV_per_atom": -0.478, "structure_is_from": "the Materials Project"}], "energy_above_that_mixture_meV_per_atom": -125}, "measured": ["Measured on Pu3Al (phase not stated): density 13.459 g/cm³ (X-ray density).", "Measured on Pu3Al (SrPb3 type, P4/mmm): density 13.45 g/cm³ (X-ray diffraction)."], "notes_on_the_results": {"notes": ["Learned potentials relaxed some other structures of this formula and put them higher, and DFT didn't calculate them. The nearest is in space group P6_3/mmc, and is estimated to lie about 85 meV per atom higher.", "The relaxed crystal is itself among the listed phases, one built by analogy with a form of Sm₃Al.", "Spin–orbit coupling's change in the states at the Fermi level is so large that it may come from a sharp peak in the density of states, and is then unreliable."]}, "run_times": {"relaxation_and_ground_state": ["r²SCAN single point, 8 runs (spin-polarised): from 8 s (4 atoms, 5×5×5 k-mesh) to 2.2 min (8 atoms, 6×6×6 k-mesh, light settings) on 4 vCPUs (AMD EPYC), summing to 6.8 min.", "r²SCAN single point, 2 runs (16 atoms, spin-polarised): 63 s (108 k-points, light settings) and 99 s (256 k-points) on 16 vCPUs (AMD EPYC).", "r²SCAN relaxation (4 atoms, 500 k-points, spin-polarised, 7 steps): 61 s on 4 vCPUs (AMD EPYC).", "r²SCAN relaxation, 4 runs (spin-polarised): from 41 s (4 atoms, 2,000 k-points, 4 steps) to 1.9 min (16 atoms, 108 k-points, 5 steps) on 16 vCPUs (AMD EPYC), summing to 4.7 min.", "r²SCAN single point with band energies (4 atoms, 2,000 k-points, bands at 85 k-points, spin-polarised): 64 s on 4 vCPUs (AMD EPYC).", "r²SCAN single point with density of states (4 atoms, 1,372 k-points, spin-polarised): 43 s on 4 vCPUs (AMD EPYC).", "r²SCAN+SOC single point with density of states (4 atoms, 1,372 k-points): 5.4 min on 16 vCPUs (Intel Xeon).", "Together these used 4.1 vCPU-hours."]}}